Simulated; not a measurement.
{"material": "amorphous Sb₂₄Ge₁₈S₅₈", "family": "selector and phase-change alloys", "design": {"base": "S", "second": "Sb", "second_percent": 24, "third": "Ge", "third_percent": 18, "fourth": null, "fourth_percent": 0}, "nominal_atomic_percent": {"Ge": 18.0, "S": 58.0, "Sb": 24.0}, "method": "One cell of this glass, which learned potentials quenched from the melt and DFT then relaxed. One cell's values scatter about the glass's. The melts were cooled under a load, which was chosen to bring six trial glasses near their measured densities. So fast a quench leaves more disorder than a real glass has, and the composition may really crystallise or unmix. VASP then calculated the cells in r²SCAN+rVV10 at one k-point, without spin. A learned potential proposes how the ions follow a strain or a field, and directions in which it slides are pinned. That can leave one cell's modulus a fifth too high. The moduli are Voigt's averages, an upper bound. Neighbours are counted within 0.4 Å of the sum of their covalent radii but not across four-membered rings, and their means are over the atoms. The mean bond length averages each kind of bond's median. The formation energy is from the elements' crystals and molecules, with no correction. The electrons' responses are plain r²SCAN's. The spectrum is of independent electrons on a finer mesh, with the empty bands raised by HSE06's shift. Tauc's line is fitted where α is 100,000 to 400,000 per cm. The index is at 1550 nm, from that spectrum alone. The index leaves out the defects' absorption, below the Tauc gap or under 0.25 eV in r²SCAN. A nearly gapless cell's index can be a fifth from the others'.", "check_against_measurements": {"summary": "Against measurements on chalcogenide films and glasses, this method's mean error, and its root-mean-square error in a change, were: density 3% low and 4% (32 cases, and 1 with no value); Young's modulus 14% low and 20% (32 cases); index 7% high and 11% (18 cases); dielectric constant κ 4% high and 24% (8 cases, and 2 with no value); Tauc gap 22% low and 29% (27 cases). Over amorphous materials of all sorts, they were 1% high and 2% for 50 bond lengths, and 1% high and 13% for 53 coordination numbers. Between like materials the Tauc gap did no better than predicting no change. There were too few cases to judge dielectric constant κ. No formation energy or thermal conductivity was compared.", "properties": {"density": {"bar": "met", "least_change_taken_as_resolved": "10%"}, "Young's modulus": {"bar": "missed, with an error in a change of 20%, against a bar of 13% and 44% for predicting no change", "least_change_taken_as_resolved": "22%"}, "refractive index": {"bar": "missed, with an error in a change of 11%, against a bar of 3.5% and 22% for predicting no change", "least_change_taken_as_resolved": "13%"}, "mean bond length": {"bar": "missed, with an error in a change of 2.7% among films, against a bar of 2% and 22% for predicting no change", "least_change_taken_as_resolved": "4%"}, "mean coordination number": {"bar": "missed, with an error in a change of 13% (15% among films), against a bar of 10% and 69% for predicting no change", "least_change_taken_as_resolved": "17%"}}, "failed": {"Tauc gap, between like materials": "an error in a change of 29%, against a bar of 9% and 24% for predicting no change"}}, "atoms_in_the_cell": {"Ge": 18, "S": 58, "Sb": 24}, "density_g_per_cm3": 3.783, "youngs_modulus_gpa": 18.934, "mean_coordination": 2.66, "mean_bond_length_angstrom": 2.411, "formation_energy_ev_per_atom": -0.218, "bulk_modulus_gpa": 16.126, "shear_modulus_gpa": 7.258, "failures": [], "structure_from_the_learned_potential": {"cubic_cell_side_angstrom": 13.816, "positions_angstrom": {"Ge": [[6.597, 12.506, 1.843], [10.307, 11.032, 9.497], [3.715, 11.836, 3.755], [12.577, 0.895, 8.024], [6.272, 3.974, 4.888], [4.319, 4.713, 7.451], [7.176, 3.019, 8.652], [12.59, 10.379, 12.218], [11.359, 2.268, 2.84], [4.221, 9.401, 7.339], [10.265, 13.389, 10.357], [11.294, 10.238, 3.596], [6.6, 10.42, 9.774], [1.503, 2.77, 7.879], [0.654, 11.697, 3.651], [13.062, 1.015, 5.575], [6.88, 11.058, 5.475], [8.528, 0.345, 12.866]], "S": [[11.956, 5.542, 12.28], [11.145, 2.074, 5.044], [10.623, 10.876, 12.987], [8.042, 3.456, 3.726], [9.762, 0.979, 2.024], [5.215, 9.329, 5.383], [7.015, 8.211, 2.664], [8.203, 11.906, 3.158], [6.211, 0.871, 2.218], [3.112, 3.489, 9.251], [13.003, 12.506, 5.261], [2.214, 10.303, 4.434], [0.175, 12.036, 12.776], [5.654, 2.727, 6.658], [4.827, 11.105, 1.95], [2.594, 7.868, 7.251], [4.45, 3.845, 3.567], [7.381, 12.267, 13.57], [5.536, 8.586, 8.968], [8.085, 13.779, 10.675], [0.187, 6.102, 8.985], [9.128, 8.476, 5.596], [8.886, 4.202, 7.539], [8.804, 6.828, 13.571], [13.46, 12.935, 9.05], [2.903, 10.356, 11.253], [6.864, 11.853, 8.031], [13.553, 2.548, 9.213], [1.348, 4.817, 2.861], [5.439, 2.007, 12.454], [12.223, 9.832, 10.008], [3.66, 7.356, 2.204], [10.739, 10.944, 7.256], [3.638, 4.676, 13.562], [5.179, 12.814, 5.086], [11.332, 4.383, 1.974], [3.259, 13.011, 13.473], [10.428, 0.956, 8.54], [9.817, 6.45, 9.891], [12.846, 8.888, 4.944], [4.745, 13.452, 10.481], [11.384, 2.379, 12.672], [5.944, 5.116, 9.118], [10.697, 8.164, 2.296], [3.143, 11.283, 7.933], [1.838, 1.948, 12.189], [1.088, 4.089, 6.148], [2.956, 6.881, 10.937], [2.19, 0.905, 6.875], [8.691, 9.533, 9.984], [8.187, 3.966, 11.636], [13.257, 1.513, 1.965], [5.881, 8.767, 13.136], [6.363, 6.129, 5.471], [13.106, 10.867, 2.149], [0.005, 8.64, 12.863], [11.501, 5.719, 5.172], [2.092, 13.321, 3.065]], "Sb": [[6.825, 6.377, 12.089], [10.571, 4.129, 10.725], [1.479, 8.178, 9.443], [7.363, 2.72, 13.775], [3.205, 5.877, 4.193], [4.748, 13.16, 7.977], [3.496, 1.761, 0.148], [7.674, 6.324, 7.701], [8.124, 0.873, 3.868], [12.588, 6.794, 3.291], [2.3, 13.419, 11.25], [10.637, 7.569, 11.862], [1.836, 10.323, 13.474], [1.459, 4.982, 10.743], [13.022, 3.427, 0.306], [2.003, 6.171, 0.87], [5.816, 5.355, 0.772], [11.279, 7.78, 6.583], [7.948, 9.142, 0.588], [8.829, 6.927, 3.684], [11.178, 13.513, 12.934], [13.192, 11.045, 7.549], [5.215, 11.265, 11.999], [1.566, 2.06, 4.691]]}}, "structure_relaxed_by_dft": {"cubic_cell_side_angstrom": 13.878, "positions_angstrom": {"Ge": [[6.854, 12.617, 2.058], [10.469, 11.1, 9.688], [4.078, 11.812, 3.921], [12.459, 0.783, 7.741], [6.055, 4.105, 4.697], [4.19, 4.77, 7.282], [7.283, 3.341, 8.313], [12.627, 10.49, 12.675], [11.238, 2.405, 2.635], [4.556, 9.541, 7.519], [10.251, 13.479, 10.422], [11.823, 10.838, 4.424], [6.671, 10.717, 10.104], [1.357, 2.691, 7.623], [1.129, 11.315, 3.983], [12.32, 0.626, 5.177], [7.272, 11.404, 5.752], [8.662, 0.455, 13.083]], "S": [[11.908, 5.608, 12.066], [11.056, 2.66, 4.828], [10.639, 11.098, 13.331], [7.911, 3.645, 3.597], [9.776, 0.779, 2.202], [5.826, 9.441, 5.713], [7.15, 8.261, 2.611], [8.33, 11.954, 3.525], [6.306, 0.893, 2.479], [2.98, 3.421, 9.03], [13.637, 12.046, 5.635], [2.845, 10.012, 4.495], [0.164, 12.112, 13.28], [5.638, 2.795, 6.466], [5.12, 11.186, 2.068], [3.1, 7.83, 7.296], [4.247, 3.851, 3.386], [7.642, 12.358, 0.005], [5.565, 8.848, 9.382], [8.092, 13.775, 10.906], [0.365, 6.261, 8.762], [9.288, 8.14, 5.525], [8.817, 4.69, 7.105], [8.751, 6.803, 13.577], [13.496, 13.057, 9.025], [2.953, 10.408, 11.639], [6.787, 12.15, 8.349], [13.478, 2.492, 8.957], [1.081, 4.748, 2.511], [5.529, 1.727, 12.904], [12.328, 9.964, 10.452], [3.296, 7.369, 2.028], [11.047, 10.661, 7.517], [3.67, 4.533, 13.512], [5.385, 12.906, 5.304], [10.945, 4.233, 1.388], [3.153, 13.077, 13.773], [10.355, 0.897, 8.58], [9.531, 6.549, 9.902], [12.962, 8.776, 5.304], [4.558, 13.577, 10.694], [11.733, 2.32, 12.107], [5.875, 5.261, 8.878], [10.755, 8.576, 2.237], [3.182, 11.277, 7.935], [1.837, 1.948, 12.317], [0.837, 3.992, 5.9], [3.019, 6.675, 10.962], [2.115, 0.877, 6.625], [8.733, 9.717, 10.102], [8.159, 3.897, 11.819], [13.099, 1.565, 1.712], [5.801, 8.919, 13.171], [6.007, 6.266, 5.239], [13.415, 10.657, 2.599], [13.834, 8.721, 13.315], [11.829, 5.757, 4.372], [2.296, 13.1, 3.318]], "Sb": [[6.888, 6.1, 12.032], [10.406, 4.2, 10.623], [1.827, 8.168, 9.395], [7.288, 2.751, 0.403], [2.821, 5.799, 3.952], [4.601, 13.298, 8.221], [3.412, 1.78, 0.311], [7.418, 6.692, 7.319], [8.283, 1.163, 4.101], [12.863, 7.601, 3.044], [2.157, 13.414, 11.543], [10.498, 7.62, 11.824], [1.873, 10.358, 13.872], [1.408, 4.89, 10.511], [12.904, 3.463, 0.044], [1.877, 6.054, 0.56], [5.743, 5.353, 0.702], [11.371, 7.096, 6.362], [7.923, 9.155, 0.462], [9.15, 6.982, 3.296], [11.331, 13.615, 12.902], [13.491, 10.879, 7.956], [5.258, 11.385, 12.346], [0.951, 1.805, 4.579]]}}, "run_times": ["melt and quench on a learned NEP in LAMMPS, and an anneal on PET-MAD-S 1.6, 6 runs (100 atoms): 1,544 to 1,583 s each on 4 vCPUs (AMD EPYC).", "r²SCAN+rVV10 relaxation in VASP, 6 runs (100 atoms): 411 to 2,154 s each on 16 vCPUs (AMD EPYC).", "r²SCAN response to a field in VASP, 4 runs (100 atoms): 1,035 to 2,242 s each on 16 vCPUs (AMD EPYC).", "r²SCAN+rVV10 force constants in VASP, 4 runs (100 atoms): 276 to 727 s each on 16 vCPUs (AMD EPYC, Intel Xeon).", "r²SCAN+rVV10 elastic constants in VASP, 6 runs (100 atoms): 569 to 1,158 s each on 16 vCPUs (AMD EPYC, Intel Xeon).", "HSE06 levels in VASP, 4 runs (100 atoms): 128 to 219 s each on 16 vCPUs (AMD EPYC, Intel Xeon).", "r²SCAN optical spectrum in VASP, 4 runs (100 atoms): 382 to 724 s each on 16 vCPUs (AMD EPYC)."]}